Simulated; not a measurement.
{"formula": "KLaP2S6", "space_group": "P2_1/c", "property": "electric field gradients and quadrupole couplings", "method": {"name": "r²SCAN", "program": "dft", "known_error": "In our tests on 74 crystals, 83 quadrupole couplings of various elements lay typically 10% from the measured ones, and within 25% four times in five, though small ones can be far off."}, "notes": ["The gradients are for atoms at rest. Vzz is the tensor's principal value of largest size. A coupling is the size of eQVzz/h, for the isotope's tabulated quadrupole moment Q (Stone, IAEA, INDC(NDS)-0833, 2021). A site's number counts its element's sites in the structure's order.", "The remaining notes are on the crystal's structure and ground state.", "The gap in r²SCAN is typically 20 to 30% too narrow, by our tests."], "caution": "Some of these results are doubtful; see the notes after them.", "values": {"sites": {"K": {"Vzz_1e21_V_per_m2": 0.73, "asymmetry": 0.47, "isotope": "39K", "quadrupole_coupling_size_MHz": 1.06, "highest_NQR_line_MHz": 0.55}, "La": {"Vzz_1e21_V_per_m2": 3.73, "asymmetry": 0.35, "Vzz_axis": "at 76° to its shortest bond (to S)", "isotope": "139La", "quadrupole_coupling_size_MHz": 18.6, "highest_NQR_line_MHz": 3.94}, "P1": {"Vzz_1e21_V_per_m2": 0.9, "asymmetry": 0.89}, "P2": {"Vzz_1e21_V_per_m2": -1.46, "asymmetry": 0.21}, "S1": {"Vzz_1e21_V_per_m2": 17.2, "asymmetry": 0.26, "isotope": "33S", "quadrupole_coupling_size_MHz": 28.9, "highest_NQR_line_MHz": 14.6}, "S2": {"Vzz_1e21_V_per_m2": 17.6, "asymmetry": 0.21, "isotope": "33S", "quadrupole_coupling_size_MHz": 29.6, "highest_NQR_line_MHz": 14.9}, "S3": {"Vzz_1e21_V_per_m2": 18.6, "asymmetry": 0.24, "isotope": "33S", "quadrupole_coupling_size_MHz": 31.3, "highest_NQR_line_MHz": 15.8}, "S4": {"Vzz_1e21_V_per_m2": 16.4, "asymmetry": 0.29, "isotope": "33S", "quadrupole_coupling_size_MHz": 27.5, "highest_NQR_line_MHz": 13.9}, "S5": {"Vzz_1e21_V_per_m2": 17.4, "asymmetry": 0.29, "isotope": "33S", "quadrupole_coupling_size_MHz": 29.2, "highest_NQR_line_MHz": 14.8}, "S6": {"Vzz_1e21_V_per_m2": 17.6, "asymmetry": 0.33, "isotope": "33S", "quadrupole_coupling_size_MHz": 29.5, "highest_NQR_line_MHz": 15.0}}}, "structure": {"cell": {"a": 12.103, "b": 7.608, "c": 11.451, "beta": 109.74}, "sites": [["K", "4e", 0.1293, 0.0949, 0.3736], ["La", "4e", 0.3505, 0.607, 0.5965], ["P", "4e", 0.2097, 0.6179, 0.2658], ["P", "4e", 0.3286, 0.1, 0.754], ["S", "4e", 0.1145, 0.5239, 0.3645], ["S", "4e", 0.1297, 0.7011, 0.0904], ["S", "4e", 0.2255, 0.2147, 0.1443], ["S", "4e", 0.323, 0.6932, 0.8604], ["S", "4e", 0.4099, 0.1833, 0.931], ["S", "4e", 0.4452, 0.5171, 0.1846]], "relaxed_in": "r²SCAN", "starting_structure": "a measured one from the Crystallography Open Database"}, "ground_state": {"method": "r²SCAN", "program": "dft", "energy_above_hull_meV_per_atom": 0, "magnetic_order": "none"}, "notes_on_the_results": {"notes": ["Where the asymmetry is near 1, Vzz's sign and axis say little."]}, "run_times": {"this_property": ["r²SCAN single point with electric field gradients (40 atoms, 48 k-points): 21 s on 16 vCPUs (AMD EPYC)."]}}